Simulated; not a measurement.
{"formula": "Li2Mg2P3O9N", "space_group": "P2_13", "property": "point defect", "of": {"defect": "S on O's site", "site": ["O", "12b", 0.0094, 0.8861, 0.2099]}, "method": {"name": "DD-RSH-CAM supercell at one k-point, with the atoms held where r²SCAN left them after a search in PBEsol, and corrected for its size", "program": "VASP 6.6.1, with our DFT code for the band gap and the permittivities, and pydefect 0.10.1 for the correction"}, "notes": ["Charges from +2 to −2 were calculated, in a supercell of 68 atoms whose images lie 9.1 Å apart. There, at one mean-value k-point, away from Γ, VASP relaxed 19 defect structures with PBEsol, and then, with r²SCAN, the best at each charge that the defect held. A relaxation stops, often at its first step in the second functional, once it is predicted to gain under 4 meV more in the first or 8 meV in the second, and that gain is counted. One that runs out of steps may have up to 50 meV left. The size correction (after Kumagai and Oba) uses a static permittivity of 6.3. Of three sites it is on the one that is lowest at a charge of 0, by 0.48 and 0.55 eV in PBEsol. Its other charges were started only there, and on another site its levels may differ.", "An electron that might trap itself beside it wasn't sought. Only the nearest neighbours are listed, so longer bonds may be left out.", "In our tests on nine oxides of Zn, Cd or main-group metals, DD-RSH-CAM's gap was always wider than the measured one, by 0.7 eV on average. So this gap may be too wide, and levels may lie nearer one edge or both than is given.", "The remaining notes are on the crystal's structure and ground state.", "The gap in r²SCAN is typically 20 to 30% too narrow, by our tests."], "caution": "Some of these results are doubtful; see the notes after them.", "values": {"host_band_gap_eV": 10.15, "stable_charges": null, "transition_levels": [{"charges": "+1/0", "above_valence_band_eV": 3.29, "below_conduction_band_eV": 6.86}, {"charges": "0/-2", "above_valence_band_eV": null, "below_conduction_band_eV": null}]}, "structure": {"cell": {"a": 9.107}, "sites": [["Li", "4a", 0.0583, 0.0583, 0.0583], ["Li", "4a", 0.8345, 0.8345, 0.8345], ["Mg", "4a", 0.4018, 0.4018, 0.4018], ["Mg", "4a", 0.5806, 0.5806, 0.5806], ["P", "12b", 0.092, 0.2665, 0.347], ["O", "12b", -0.005, 0.6342, 0.1019], ["O", "12b", 0.0094, 0.8861, 0.2099], ["O", "12b", 0.0389, 0.7999, 0.8233], ["N", "4a", 0.2025, 0.2025, 0.2025]], "relaxed_in": "r²SCAN", "starting_structure": "a calculated one from the Open Quantum Materials Database"}, "ground_state": {"method": "r²SCAN", "program": "our DFT code", "energy_above_hull_meV_per_atom": 1, "magnetic_order": "none"}, "notes_on_the_results": {"notes": ["VASP then ran DD-RSH-CAM on five of the defect's structures and on the perfect cell, with the atoms held. Those are the states that were stable in r²SCAN or might become so, and the hybrid hasn't tested any other charge. The valence-band top is the perfect cell's highest level, moved by r²SCAN's step from its k-point to the true top, and the gap of 10.1 eV is DD-RSH-CAM's by our DFT code. DD-RSH-CAM's share of exact exchange falls from 100% at short range to 39% at long range, which is the inverse of the crystal's electronic permittivity, and is half way between at 0.3 Å.", "The study in r²SCAN has these doubts. At a charge of −2, but for the move of the conduction-band bottom to HSE06's, electrons are bound hardly more deeply than in the perfect crystal, if at all, and may lie on the host. So that charge isn't counted. Whether a charge more negative than 0 is stable isn't known, since that turns on an energy that this method can't give. The hybrid ran only on its structures, so a level beside a charge of −2 isn't settled here either.", "As the Fermi level rises through the gap, the defect's charge seems to go from +1 to 0, then −2. (+1/0) lies 3.29 eV above the valence-band top and 6.86 eV below the conduction-band bottom. (0/−2) isn't settled, and came out 8.25 eV above the valence-band top and 1.90 eV below the conduction-band bottom. It takes more than one electron at once (negative U), and there the charge −1 lies 0.31 eV higher.", "Counting from the valence-band top, the study from r²SCAN's energies, in HSE06's gap of 7.5 eV, has (+1/0) at 1.64 eV; (0/−2) at 6.20 eV. That puts (+1/0) 5.82 eV and (0/−2) 1.25 eV below HSE06's conduction-band bottom. Not all of that study's levels are settled.", "At a charge of 0, it has 1 P at 1.96 Å, where O had 1 P at 1.52 Å, and lies 0.5 Å off the site. At a charge of +1, with one unpaired electron and 82% of the atoms' spin on one S, it has 1 P at 2.06 Å, where O had 1 P at 1.52 Å, and lies 0.5 Å off the site, and one Li atom has moved 1.1 Å away from the defect's site. At a charge of −2, it has 1 P at 2.01 Å and 1 Li at 2.38 Å, where O had 1 P at 1.52 Å and 1 Li at 2.14 Å, and lies 1.0 Å off the site, and one N atom has moved 0.9 Å towards the defect's site.", "At a charge of +2, DD-RSH-CAM leaves a force of 3.4 eV/Å, net of any in the perfect cell, on an atom of a localised state that misses being stable by 0.17 eV, so that state might gain up to some tenths of an eV by relaxing."], "on_the_method": {"known_error": "This sort of defect wasn't checked systematically, but donors' levels deeper than 0.1 eV were 0.4 eV from measured ones on average, and anion vacancies' 0.2 eV."}}, "run_times": {"this_property": ["Our DFT code, r²SCAN DFPT permittivity and Born charges with their ground state (68 atoms, 3×3×3 k-mesh, further k-points of its own for the field's response): 49 s on 16 vCPUs (Intel Xeon).", "Our DFT code, RPA@r²SCAN dielectric matrix at one q-point with its ground state (68 atoms, 1 k-point, 3,151 empty bands, 100 eV screening cutoff): 3.0 min on 16 vCPUs (Intel Xeon).", "Our DFT code, DD-RSH-CAM single point (68 atoms, 2×2×2 k-mesh): 3.4 min on 16 vCPUs (Intel Xeon).", "Our DFT code, DD-RSH-CAM's screened stand-in single point with band energies (68 atoms, 2×2×2 k-mesh, bands at 1 k-point): 4.7 min on 16 vCPUs (Intel Xeon).", "Our DFT code, r²SCAN single point (68 atoms, 3×3×3 k-mesh): 12 s on 16 vCPUs (Intel Xeon).", "Our DFT code, HSE06 single point with band energies (68 atoms, 2×2×2 k-mesh, bands at 1 k-point): 4.1 min on 16 vCPUs (Intel Xeon).", "Our DFT code, r²SCAN single point with band energies (68 atoms, 32 k-points, bands at 4 k-points): 18 s on 16 vCPUs (Intel Xeon).", "Our DFT code, r²SCAN DFPT Γ-point phonons, permittivity and Born charges with their ground state (68 atoms, 3×3×3 k-mesh, further k-points of its own for the field's response): 9.4 min on 16 vCPUs (Intel Xeon).", "pydefect, finite-size charge corrections, 21 runs: 1 to 3 s each on 4 vCPUs (AMD EPYC), summing to 42 s.", "Its runs, timed or not, include those on the perfect crystal, and the semilocal search for the defect's structures."]}}